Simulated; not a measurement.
{"material": "amorphous Hf₈₃Al₁₇ oxynitride with 5% N", "nominal_atomic_percent": {"Al": 5.93, "Hf": 28.94, "N": 3.26, "O": 61.88}, "how_its_cells_were_made": "The learned potential PET-MAD-S 1.6 cooled 6 melts of about 100 atoms (starting temperature 4300 to 4500 K) at 95 to 99 K/ps, with its pressure corrected to DFT's, to 45% of their starting temperature, and then to 300 K in a few ps. VASP, in r²SCAN+rVV10 without spin, then relaxed each glass's atoms and volume at 0 K. Springs kept the hot anions from pairing. So fast a quench leaves more disorder than a real glass has, and the composition may really crystallise or unmix.", "cell": "Number 4 of 6. One cell's values scatter about the glass's.", "atoms_in_the_cell": {"Al": 5, "Hf": 29, "N": 3, "O": 61}, "structure": {"method": "A learned potential's quench, last relaxed in r²SCAN+rVV10 by our DFT code.", "cubic_cell_side_angstrom": 10.682, "positions_angstrom": {"Al": [[2.5, 6.82, 6.99], [9.41, 7.45, 3.92], [6.31, 7.11, 1.14], [9.08, 8.09, 8.67], [9.18, 10.46, 2.42]], "Hf": [[1.44, 2.63, 9.88], [6.53, 10.36, 0.27], [7.33, 6.31, 5.86], [1.24, 0.89, 4.53], [7.07, 0.73, 7.81], [4.54, 6.3, 4.04], [6.81, 1.56, 2.93], [3.1, 10.24, 9.98], [9.6, 5.65, 0.65], [4.83, 3.45, 5.72], [9.72, 0.27, 9.89], [8.09, 2.68, 0.01], [0.83, 8.8, 1.8], [1.98, 8.36, 4.74], [1.37, 6.96, 9.62], [4.22, 5.36, 8.82], [5.65, 8.21, 8.29], [3.35, 2.65, 3.16], [4.26, 9.92, 2.65], [10.58, 2.84, 2.21], [7.05, 9.54, 5.25], [7.39, 5.72, 9.0], [1.19, 10.1, 7.51], [2.4, 4.98, 1.09], [1.43, 5.13, 4.18], [10.49, 4.89, 7.66], [4.26, 0.34, 6.23], [4.86, 2.79, 0.05], [7.23, 4.7, 3.0]], "N": [[6.06, 4.96, 4.84], [8.14, 0.75, 1.11], [5.81, 9.84, 7.06]], "O": [[0.36, 5.06, 5.83], [5.97, 8.83, 1.58], [2.73, 6.05, 2.73], [1.01, 0.66, 9.29], [7.63, 7.64, 7.77], [10.39, 6.84, 8.4], [5.9, 7.63, 5.14], [1.42, 8.18, 6.71], [7.81, 6.17, 1.54], [0.37, 0.66, 6.24], [10.3, 1.05, 3.15], [5.25, 2.48, 3.78], [0.43, 7.16, 0.75], [8.09, 0.22, 6.29], [8.95, 3.89, 1.58], [3.68, 8.29, 3.66], [10.25, 2.18, 0.21], [4.94, 9.54, 9.77], [1.28, 2.94, 3.9], [5.53, 6.08, 2.35], [8.77, 4.45, 9.82], [5.65, 1.88, 6.82], [2.73, 9.44, 1.22], [8.45, 5.15, 7.25], [3.95, 4.34, 7.19], [2.8, 6.51, 5.33], [10.07, 9.53, 8.44], [5.27, 10.46, 4.4], [3.12, 6.35, 10.47], [7.77, 10.54, 3.57], [10.47, 10.15, 0.92], [3.29, 1.48, 10.38], [6.56, 3.12, 1.37], [2.91, 0.7, 3.09], [1.74, 2.91, 1.36], [5.87, 4.28, 9.63], [5.24, 0.75, 1.55], [0.59, 3.19, 8.23], [3.84, 7.37, 7.96], [3.23, 3.87, 9.89], [8.51, 8.1, 5.28], [5.96, 6.96, 10.06], [5.91, 6.04, 7.61], [8.61, 1.66, 8.92], [0.73, 4.87, 10.42], [7.75, 9.83, 9.4], [7.95, 2.93, 3.68], [9.46, 8.65, 2.62], [3.14, 0.0, 7.93], [1.91, 5.67, 8.12], [6.24, 1.49, 9.86], [3.3, 1.96, 5.38], [3.44, 4.36, 4.37], [8.63, 7.07, 10.08], [1.76, 8.85, 9.37], [2.53, 10.13, 5.55], [1.01, 9.68, 3.6], [0.49, 7.14, 3.95], [8.5, 5.9, 4.08], [4.04, 3.79, 1.65], [0.39, 4.91, 2.4]]}}, "density": {"method": "The volume that VASP's r²SCAN+rVV10 gave after the learned potential's quench.", "known_error": "It was 4% from the measured density (root mean square) in 45 oxide glasses and dense films.", "g_per_cm3": 8.62}, "thermal_conductivity": {"method": "Calculated by the harmonic theory of Allen and Feldman, in r²SCAN+rVV10 without spin, by our plane-wave PAW DFT code. That relaxed the cell's atoms again at its volume, to 0.003 eV/Å, and found its force constants by perturbation theory, at 500 eV and Γ. They were interpolated to 4×4×4 wavevectors, with the long-ranged forces of the Born charges. A mode's diffusivity sums its couplings to the others by the heat flux, and we gave that sum's delta function a Gaussian's standard deviation of 1.2 meV, which is four spacings of the lower half of the modes. The modes have Bose–Einstein statistics, and the structure is frozen at every temperature. Anharmonicity, the long free paths of sound waves, any electrons' heat and a film's interfaces are left out.", "known_error": "It usually reads low, and it failed its check on films. For about 55 bulk oxide glasses at room temperature, it gave a median 0.8 of the measured value, and 0.65 to 1.1 for eight in ten. About a quarter of those were measured as diffusivities, which we multiplied by our own heat capacities. For 19 oxide and nitride films the median was 0.8 too, but that range was 0.5 to 1.6, and it predicted the changes between one laboratory's films no better than assuming none. In–Zn and In–Ga–Zn oxides read 0.45 to 0.75, and no oxide of Hf or Zr could be checked. Other temperatures are nearly unchecked, and the cold values can be much lower still, as Si₃N₄'s was at 100 K.", "at_300_k_w_per_m_k": 0.779, "along_x_y_and_z_at_300_k_w_per_m_k": [0.773, 0.81, 0.753], "by_temperature_w_per_m_k": {"100 K": 0.369, "150 K": 0.511, "200 K": 0.626, "250 K": 0.714, "300 K": 0.779, "400 K": 0.862, "500 K": 0.909, "600 K": 0.938}}, "dielectric_response": {"method": "Perturbation theory in r²SCAN+rVV10 by our DFT code, on a shifted 2×2×2 mesh, with the ions' part from the harmonic modes at Γ. One soft mode can dominate that part in a cell.", "known_error": "These weren't themselves checked against measurements. In 356 oxide cells both constants were a median 2% above those of a method in VASP, whose static constant erred by about 25% against measured oxides. That one was 1.6 to 1.8 times too high for five of nine films with much La or Zr, and only 0.4 to 0.6 of the four highest measured constants, those of Nb₂O₅, SrTa₂O₆, LaLuO₃ and a bismuth borate.", "electronic_dielectric_constant": 4.2, "static_dielectric_constant": 18.0, "mean_born_charges_e": {"Al": 3.05, "Hf": 4.83, "N": -2.99, "O": -2.4}}, "run_times": ["r²SCAN+rVV10 relaxation, perturbation theory with a field and Allen–Feldman sums in our DFT code (98 atoms): 788 s on 16 vCPUs (AMD EPYC)."]}